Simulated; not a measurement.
{"material": "amorphous SiO₂/largely crystalline HfO₂ with an oxide layer of 75% La and 25% Li", "family": "dipole layers between amorphous silica and largely crystalline hafnia", "design": {"dopant": "La", "codopant": "Li", "share": 25}, "added_cations_1e14_per_cm2": {"La": 5.44, "Li": 1.81}, "method": "Learned potentials made this structure. NEP89 quenched the two films, and PET-MAD relaxed them, and then, with every mass set to 25 u, melted the middle of the stack at 5000 K, held it at 3200 K for 4.5 ps, cooled it to 1400 K in 9 ps and then to 100 K, and relaxed it. r²SCAN at 500 eV (PAW, Γ point, dipole correction) then relaxed it for up to 12 steps, towards 0.12 eV/Å. Atoms tagged 0 stayed where the potentials put them, and those tagged 2 moved as one body. The undoped stacks' and crystalline oxides' values were calculated beforehand in the DFT code, with the same PAW files. A threshold shift is the vacuum step of a blank, which is the same stack with a layer of HfO₂, less this stack's.", "check_against_measurements": "This method missed its check: for six elements, differences between mean shifts were 0.32 V off, where 0.25 was allowed and predicting no change gives 0.44. That supports a large change's direction, and not its size. The other quantities are unchecked. No measured shift was compared for Li.", "limits": "There is no silicon channel, gate metal or fixed charge, and the layer was put at the interface by hand. The potentials have no explicit long-range electrostatics. PET-MAD's energies favour large dipoles more than r²SCAN's do, so it probably exaggerates differences between layers. The slab's free faces can set its gap. The melt's height is fixed by an assumed volume for each oxide, which the added thickness mostly repeats.", "note": "This is one small glass. Its step scatters from glass to glass by 0.6 to 1.2 V, depending on the layer, so only the mean of many is a prediction. A state's shares are as the DFT code divides it among the atoms, and another division would give other shares.", "zero_of_the_shifts": "The blank only adds HfO₂ to HfO₂, which should shift nothing, yet its vacuum step lies 0.26 ± 0.05 V from that of the stack with no layer, for an unknown cause. So the zero of these shifts is unsure by about that much, and those from the blank were mostly more negative than the measured ones.", "threshold_shift_of_all_cells_V": {"mean": -0.738, "standard_error": 0.068, "cells": 127, "mean_from_the_stack_with_no_layer": -0.471}, "r2SCAN": {"vacuum_step_hafnia_less_silica_eV": -1.576, "slab_gap_eV": 3.845, "highest_filled_state_shares": {"O": 0.9, "Si": 0.02, "Hf": 0.01, "La": 0.06, "Li": 0.0}, "lowest_empty_state_shares": {"O": 0.39, "Si": 0.0, "Hf": 0.61, "La": 0.0, "Li": 0.0}, "threshold_shift_V": -0.32, "largest_force_left_eV_per_angstrom": 0.076, "dopants": {"La": {"effective_coordination_number": 5.23, "oxygen_bond_angstrom": 2.408, "share_of_its_oxygens_on_Si": 0.52, "share_of_its_oxygens_on_Hf": 0.48}, "Li": {"effective_coordination_number": 3.4, "oxygen_bond_angstrom": 1.948, "share_of_its_oxygens_on_Si": 0.71, "share_of_its_oxygens_on_Hf": 0.29}}, "Si_O_Si_bridges": 42, "oxygens_on_one_Si": 12, "O_O_bonds": 0}, "structure_from_the_learned_potentials": {"cell_angstrom": [10.5, 10.5, 29.0], "elements": "O O O O Si Si O Si Si Si Si O O Si O O O O Si O O O Si O O O Si Si O Si Si Si Si O O O O Si O O O Si O Si O O O O Si O O O O O O Si Si O Si O O O O O Si O O O O Si O O Hf O O O O O O O O O O O O O O Hf O Hf O Hf O O Hf O O O O O Hf Hf O Hf O O O O O Hf O Hf Hf Hf O Hf O Hf O Hf O O O O O O Hf Hf Hf O Hf O O O Hf Hf Hf O O O O Hf Hf O La O La O O La La O Li La O O O O O Li O La", "tags": "111001101011111101001001001001000101011101111011100000110100111010100101112111121122211222112212121121212222222112221212121211122212112121121112111111111111111111", "positions_angstrom": [[2.169, 3.437, 10.697], [3.566, 5.475, 15.92], [5.342, 3.829, 14.869], [1.158, 9.436, 7.271], [10.282, 9.322, 8.077], [7.176, 7.0, 12.439], [0.209, 10.447, 11.94], [3.871, 9.848, 6.585], [9.705, 0.794, 12.881], [7.702, 5.45, 6.536], [3.57, 0.305, 9.428], [3.917, 7.213, 10.62], [2.212, 3.879, 13.228], [10.133, 5.68, 12.288], [1.996, 8.843, 11.294], [7.016, 2.238, 16.449], [6.388, 6.367, 6.337], [9.552, 4.132, 12.343], [8.786, 3.986, 8.93], [4.925, 8.612, 6.415], [10.348, 4.201, 9.29], [4.45, 1.598, 8.906], [5.206, 7.167, 7.098], [8.701, 1.676, 11.971], [5.641, 7.363, 8.663], [8.546, 9.056, 5.497], [3.61, 8.585, 11.402], [4.771, 2.083, 7.393], [7.656, 3.997, 5.802], [1.284, 4.599, 9.97], [1.164, 9.407, 5.659], [3.706, 4.853, 7.993], [9.131, 0.048, 5.9], [4.777, 5.051, 9.275], [3.899, 6.18, 7.058], [7.972, 3.606, 10.292], [9.299, 10.493, 7.53], [8.302, 3.248, 11.843], [7.148, 8.563, 13.043], [6.46, 6.231, 13.66], [9.624, 7.906, 7.616], [1.058, 9.988, 10.65], [9.537, 3.703, 15.646], [7.986, 8.984, 14.436], [4.285, 9.95, 10.65], [0.422, 7.996, 5.251], [2.015, 0.561, 9.883], [6.395, 6.652, 11.043], [5.215, 6.492, 9.948], [3.931, 3.467, 7.161], [6.352, 2.299, 7.261], [4.395, 0.877, 6.35], [0.125, 0.099, 5.193], [2.744, 9.601, 5.4], [0.191, 5.983, 13.749], [2.928, 3.015, 12.118], [9.46, 7.758, 5.981], [0.753, 5.721, 11.075], [7.792, 2.586, 6.607], [8.871, 6.288, 5.761], [0.156, 1.545, 13.91], [7.087, 3.542, 12.888], [8.739, 6.571, 12.104], [8.246, 1.367, 5.618], [5.582, 3.078, 13.406], [8.867, 2.793, 7.819], [3.989, 9.635, 15.396], [2.251, 5.004, 8.692], [7.91, 5.144, 8.142], [4.344, 4.086, 16.178], [3.472, 9.816, 8.173], [10.461, 9.385, 9.652], [2.0, 2.211, 18.096], [6.085, 0.435, 18.43], [1.475, 9.537, 23.804], [6.184, 8.237, 18.741], [3.609, 9.514, 20.135], [8.029, 4.397, 18.26], [5.513, 5.848, 19.617], [6.717, 6.038, 23.807], [3.468, 0.841, 17.967], [5.174, 3.939, 17.622], [1.789, 7.786, 21.987], [9.532, 9.542, 23.754], [9.529, 6.046, 23.761], [5.552, 1.499, 13.71], [1.032, 0.431, 19.072], [5.57, 0.789, 23.375], [4.32, 4.296, 21.794], [8.162, 6.042, 22.285], [3.269, 2.83, 16.182], [4.377, 7.698, 19.586], [4.319, 0.789, 21.789], [7.045, 4.291, 21.991], [7.016, 6.281, 18.386], [7.044, 0.79, 21.991], [2.534, 4.26, 18.294], [4.275, 6.049, 23.752], [8.367, 6.104, 20.192], [0.181, 2.834, 19.028], [5.573, 4.29, 23.378], [4.472, 0.819, 19.661], [7.043, 7.79, 21.993], [4.185, 4.259, 19.576], [1.792, 0.789, 21.987], [9.572, 0.79, 21.801], [9.531, 2.54, 23.756], [6.718, 9.54, 23.807], [1.79, 4.293, 21.981], [2.907, 9.538, 22.271], [4.276, 9.541, 23.744], [9.779, 0.989, 19.714], [1.004, 9.707, 17.278], [0.327, 0.788, 23.382], [9.571, 4.293, 21.802], [5.569, 7.79, 23.379], [3.485, 7.498, 17.832], [0.328, 4.289, 23.382], [8.814, 10.32, 13.886], [0.325, 7.787, 23.385], [0.942, 8.146, 18.653], [1.474, 6.035, 23.805], [6.481, 6.34, 16.51], [1.474, 2.542, 23.798], [8.469, 1.083, 18.213], [3.05, 2.43, 20.076], [6.999, 2.575, 18.384], [2.91, 6.04, 22.274], [8.159, 9.54, 22.283], [4.277, 2.541, 23.743], [9.505, 4.329, 19.689], [6.718, 2.54, 23.802], [5.552, 2.653, 19.802], [1.273, 8.95, 15.488], [8.162, 2.54, 22.281], [9.793, 7.634, 19.668], [2.909, 2.542, 22.269], [8.755, 9.559, 19.944], [8.376, 2.585, 20.206], [9.572, 7.787, 21.801], [0.318, 5.822, 19.445], [1.882, 6.251, 18.069], [7.686, 9.548, 17.945], [4.319, 7.789, 21.791], [9.194, 1.508, 15.859], [1.059, 1.233, 16.591], [8.153, 5.414, 15.109], [2.965, 1.41, 12.373], [3.075, 6.079, 20.129], [1.245, 4.224, 15.114], [4.735, 7.47, 15.234], [9.594, 9.745, 17.124], [0.212, 7.372, 15.139], [2.227, 10.287, 13.956], [7.127, 9.558, 15.788], [0.783, 6.078, 16.524], [8.822, 7.719, 14.907], [3.94, 8.628, 12.955], [8.565, 7.604, 18.097], [4.759, 0.642, 12.25], [4.549, 3.45, 12.199], [5.083, 0.95, 16.012]]}, "structure_after_r2SCAN": {"cell_angstrom": [10.5, 10.5, 29.0], "elements": "O O O O Si Si O Si Si Si Si O O Si O O O O Si O O O Si O O O Si Si O Si Si Si Si O O O O Si O O O Si O Si O O O O Si O O O O O O Si Si O Si O O O O O Si O O O O Si O O Hf O O O O O O O O O O O O O O Hf O Hf O Hf O O Hf O O O O O Hf Hf O Hf O O O O O Hf O Hf Hf Hf O Hf O Hf O Hf O O O O O O Hf Hf Hf O Hf O O O Hf Hf Hf O O O O Hf Hf O La O La O O La La O Li La O O O O O Li O La", "tags": "111001101011111101001001001001000101011101111011100000110100111010100101112111121122211222112212121121212222222112221212121211122212112121121112111111111111111111", "positions_angstrom": [[2.168, 3.499, 10.705], [3.686, 5.652, 15.827], [5.413, 3.949, 14.748], [1.158, 9.436, 7.271], [10.282, 9.322, 8.077], [7.229, 7.122, 12.374], [0.252, 10.48, 11.882], [3.871, 9.848, 6.585], [9.809, 0.888, 12.809], [7.702, 5.45, 6.536], [3.585, 0.303, 9.424], [3.92, 7.201, 10.614], [2.472, 4.001, 13.204], [10.178, 5.802, 12.202], [2.045, 8.867, 11.3], [7.192, 2.45, 16.305], [6.388, 6.367, 6.337], [9.65, 4.237, 12.248], [8.786, 3.986, 8.93], [4.925, 8.612, 6.415], [10.343, 4.204, 9.306], [4.45, 1.598, 8.906], [5.206, 7.167, 7.098], [8.786, 1.773, 11.932], [5.641, 7.363, 8.663], [8.546, 9.056, 5.497], [3.657, 8.586, 11.388], [4.771, 2.083, 7.393], [7.656, 3.997, 5.802], [1.282, 4.64, 9.957], [1.164, 9.407, 5.659], [3.706, 4.853, 7.993], [9.131, 0.048, 5.9], [4.785, 5.051, 9.267], [3.899, 6.18, 7.058], [7.96, 3.634, 10.279], [9.299, 10.493, 7.53], [8.389, 3.341, 11.812], [7.241, 8.701, 12.95], [6.522, 6.383, 13.611], [9.624, 7.906, 7.616], [1.093, 9.975, 10.618], [9.686, 3.852, 15.508], [8.08, 9.11, 14.347], [4.326, 9.943, 10.623], [0.422, 7.996, 5.251], [2.029, 0.562, 9.859], [6.42, 6.717, 11.012], [5.226, 6.491, 9.944], [3.931, 3.467, 7.161], [6.352, 2.299, 7.261], [4.395, 0.877, 6.35], [0.125, 0.099, 5.193], [2.744, 9.601, 5.4], [0.252, 6.118, 13.652], [3.072, 3.119, 12.041], [9.46, 7.758, 5.981], [0.786, 5.84, 10.984], [7.792, 2.586, 6.607], [8.871, 6.288, 5.761], [0.304, 1.661, 13.777], [7.211, 3.693, 12.874], [8.779, 6.668, 12.015], [8.246, 1.367, 5.618], [5.688, 3.204, 13.295], [8.867, 2.793, 7.819], [4.093, 9.856, 15.299], [2.251, 5.004, 8.692], [7.91, 5.144, 8.142], [4.444, 4.25, 16.061], [3.472, 9.816, 8.173], [10.49, 9.345, 9.649], [2.179, 2.408, 17.945], [6.268, 0.648, 18.306], [1.705, 9.75, 23.659], [6.364, 8.449, 18.633], [3.803, 9.726, 20.003], [8.212, 4.611, 18.104], [5.688, 6.049, 19.472], [6.948, 6.251, 23.662], [3.654, 1.045, 17.842], [5.302, 4.097, 17.482], [2.02, 7.999, 21.843], [9.763, 9.754, 23.61], [9.759, 6.259, 23.617], [5.686, 1.623, 13.579], [1.212, 0.64, 18.945], [5.8, 1.002, 23.231], [4.55, 4.509, 21.649], [8.392, 6.255, 22.14], [3.354, 3.017, 16.092], [4.556, 7.909, 19.436], [4.55, 1.002, 21.644], [7.276, 4.504, 21.846], [7.202, 6.499, 18.274], [7.274, 1.003, 21.846], [2.693, 4.471, 18.191], [4.506, 6.262, 23.608], [8.562, 6.307, 20.057], [0.346, 3.04, 18.834], [5.804, 4.503, 23.234], [4.662, 1.034, 19.519], [7.274, 8.003, 21.849], [4.366, 4.463, 19.426], [2.023, 1.002, 21.842], [9.802, 1.003, 21.656], [9.762, 2.753, 23.611], [6.949, 9.753, 23.662], [2.02, 4.506, 21.837], [3.138, 9.751, 22.126], [4.507, 9.754, 23.599], [9.959, 1.195, 19.562], [1.186, 9.89, 17.151], [0.557, 1.001, 23.237], [9.801, 4.506, 21.657], [5.8, 8.002, 23.235], [3.661, 7.72, 17.688], [0.558, 4.502, 23.238], [8.929, 10.442, 13.836], [0.555, 8.0, 23.241], [1.131, 8.352, 18.54], [1.704, 6.248, 23.66], [6.604, 6.508, 16.432], [1.705, 2.755, 23.654], [8.633, 1.292, 18.079], [3.242, 2.637, 19.938], [7.178, 2.787, 18.239], [3.14, 6.253, 22.129], [8.39, 9.753, 22.138], [4.507, 2.754, 23.598], [9.697, 4.536, 19.528], [6.948, 2.753, 23.658], [5.744, 2.869, 19.669], [1.389, 9.078, 15.385], [8.392, 2.753, 22.137], [9.978, 7.844, 19.526], [3.139, 2.754, 22.124], [8.944, 9.772, 19.825], [8.575, 2.804, 20.064], [9.802, 8.0, 21.656], [0.503, 6.03, 19.319], [2.055, 6.451, 17.944], [7.851, 9.746, 17.819], [4.549, 8.002, 21.646], [9.371, 1.668, 15.744], [1.245, 1.382, 16.443], [8.221, 5.51, 15.023], [3.128, 1.513, 12.255], [3.266, 6.302, 19.991], [1.364, 4.435, 14.999], [4.831, 7.655, 15.154], [9.773, 9.948, 17.026], [0.286, 7.533, 15.05], [2.332, 10.424, 13.854], [7.239, 9.704, 15.697], [0.916, 6.277, 16.434], [8.903, 7.838, 14.811], [4.023, 8.647, 12.927], [8.743, 7.819, 17.97], [4.922, 0.718, 12.136], [4.699, 3.56, 12.046], [5.243, 1.132, 15.894]]}, "run_times": ["melt and quench of 2 cells with the learned potential PET-MAD, 64 runs (162 atoms): 2,010 to 5,324 s each on 4 vCPUs (AMD EPYC, Intel Xeon).", "r²SCAN relaxation, 127 runs (162 atoms): 122 to 1,111 s each on 16 vCPUs (AMD EPYC, Intel Xeon).", "HSE06 single point, 4 runs (162 atoms): 418 to 564 s each on 16 vCPUs (AMD EPYC)."]}